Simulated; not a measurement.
{"formula": "BaPbSi2O6", "space_group": "Cmcm", "property": "large polarons", "method": {"name": "r²SCAN, by Fröhlich's model and Feynman's solution of it, from the band masses, the Born charges and the vibrations at Γ", "program": "dft", "known_error": "In our tests on six simple semiconductors and halides, the electrons' coupling lay within 20% of the value that follows from measurements in five (listed by Devreese, arXiv:cond-mat/0004497) and was half of it in CuCl (whose measured phonon we took from memory), and holes, edges of d or f bands and compounds of Pb, Bi or Po weren't tested."}, "notes": ["Spin–orbit coupling is left out. Where an edge is made of the levels of Pb, other than s levels, it can change that carrier's mass severalfold, and the other values change with the mass.", "Masses are in electron masses, at the polar phonons' energy from each band edge, and α is the Fröhlich coupling. The model leaves out short-range forces, which can trap a carrier whatever its α.", "Here k is in the reciprocal vectors of the cell that is given.", "The remaining notes are on the crystal's structure and ground state.", "The gap in r²SCAN is typically 20 to 30% too narrow, by our tests.", "With spin–orbit coupling a gap in r²SCAN is usually too narrow, so it needn't be nearer the real one than the gap without."], "values": {"electron_frohlich_coupling": 3.43, "electron_polaron_binding_meV": 179, "electron_polaron_mass_m_e": 2.0, "hole_frohlich_coupling": null, "hole_polaron_binding_meV": null, "hole_polaron_mass_m_e": null, "mean_longitudinal_polar_phonon_meV": 50}, "structure": {"cell": {"a": 5.527, "b": 15.481, "c": 7.326}, "sites": [["Ba", "4c", 0, 0.281, 0.25], ["Pb", "4c", 0, 0.5743, 0.25], ["Si", "8f", 0, 0.1043, 0.5298], ["O", "4a", 0, 0, 0], ["O", "4c", 0, 0.876, 0.25], ["O", "16h", 0.2422, 0.1476, 0.0504]], "relaxed_in": "r²SCAN", "starting_structure": "a measured one from the Crystallography Open Database"}, "ground_state": {"method": "r²SCAN", "program": "dft", "energy_above_hull_meV_per_atom": 0, "magnetic_order": "none"}, "notes_on_the_results": {"notes": ["ε∞ is 3.19 and ε₀ is 9.59, and 1/ε∞ − 1/ε₀, as a mean over directions, is 0.207. The longitudinal polar modes that screen most lie between 26 and 139 meV. One mean stands for them only roughly.", "Electrons, at a point near k = (0, 1, 0.24): the conductivity mass is 0.87, and α uses ⟨√m⟩² = 0.90. Summed over the polar modes, α is 3.43, and with a mean phonon of 50 meV the length √(ħ/2mω) is 9.2 Å. The polaron is bound by 179 meV, and its mass is 2.0.", "Holes, at the zone-boundary point k = (0.5, 0.5, 0): the conductivity mass is 3.5, and α uses ⟨√m⟩² = 6.4. Summed over the polar modes, α is 8.99, and with a mean phonon of 50 meV the length √(ħ/2mω) is 3.5 Å. The polaron is bound by 575 meV, and its mass is 830. With the band's anisotropy, the coupling adds to the polaron's mass, to first order, as α = 15.81 would in a round band. By direction and band, the masses run from about 1.2 to 280 or more, so one mass stands for them only roughly. The polaron's binding and mass are unsure, since so strongly coupled a carrier may well trap itself and hop, which a large polaron's model doesn't describe. Another valley at a point near k = (0, 0, 0.45), 0.11 eV further from the gap, is left out. None of these numbers for the holes counts as a value, since in some directions their band turns back short of the energy at which its mass is fitted, so that the fitted masses jump from one direction to the next.", "Each band within 0.12 eV of an edge is calculated out to 0.4 Å⁻¹ from it, and interpolated smoothly between the calculated directions. The conductivity mass is from the carriers' mean squared speed in those bands, by Boltzmann's weights. Their kT is set to two fifths of the phonons' energy, so that a parabolic band's current would be carried at that energy.", "For the coupling and the range of masses, a band is taken as a parabola in each direction, which understates α and the polaron's mass where it flattens further out. Where it doesn't reach the phonons' energy, the parabola is fitted where it comes nearest to that, and is rough. In the coupling, a split-off band counts by its Boltzmann factor at 300 K, or is left out if it's over 0.04 eV away and flat in some direction. A polaron's mass is the conductivity mass times the factor that Feynman's whole solution gives for the ellipsoid that best fits its band."]}, "run_times": {"this_property": ["r²SCAN DFPT Γ-point phonons, permittivity and Born charges with their ground state (20 atoms, 36 k-points, further k-points of its own for the field's response): 38 s on 16 vCPUs (AMD EPYC).", "r²SCAN single point with band energies, 2 runs (20 atoms, 36 k-points): 11 s (bands at 105 k-points) and 12 s (bands at 91 k-points) on 16 vCPUs (AMD EPYC).", "r²SCAN single point with band energies, 3 runs (20 atoms, 36 k-points): from 13 s (bands at 4 k-points) to 14 s (bands at 7 k-points) on 4 vCPUs (AMD EPYC), summing to 41 s.", "Together these used 19 vCPU-minutes."]}}